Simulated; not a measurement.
{"formula": "ScCrCo2Sb2", "space_group": "Pmn2_1", "property": "orbital make-up of the electronic states", "method": {"name": "r²SCAN, with Löwdin's projections of the states", "program": "our DFT code", "known_error": "In our tests on 61 crystals, our DFT code and VASP agreed within 0.05 eV on a centre and 1 point on a share nine times in ten, but another choice of orbitals often changes a share by 10 to 60% of itself, and typically moves a centre by 0.1 eV, or by 0.3 for an early metal's d and 0.7 for a metal's p."}, "notes": ["Our DFT code projects the states on free atoms' orbitals, made orthogonal by Löwdin's method, and our own script averages over energy, so counts and shares are approximate.", "A shell's centre is the mean energy of the middle 80% of its filled states, over all its element's atoms, and its marks are the means around their 10% and 90% points. Its count includes its share of the bonds, so a formally empty shell has one too.", "Energies are from the Fermi level, and states are counted down to −12 eV, or −17 for Sc 3d, Cr 3d, Sb 5s and Sb 5p. A shell may have gaps between its marks, so its centre is a mean and needn't be a level. Weight in a distant band can pull a mark far out, and the centre too.", "Densities of states are of both spins, and are converged to about 5%, except beside narrow peaks and in dips. Those at the Fermi level are averaged over about 0.1 eV, so beside a steep edge they take in its tail.", "The rest of the states lies in shells that aren't named, such as most elements' outer s, or in no orbital, as between the atoms. Most metals' empty p shells aren't projected on, so their neighbours' counts and shares take in part of that weight.", "The d shell of Sc is wide enough to take in part of the neighbours' states, so its weight in the filled states and at the Fermi level can be too high.", "These states are calculated without spin–orbit coupling, which would split Sb 5p.", "The remaining notes are on the crystal's structure and ground state.", "r²SCAN puts the magnetic metals Cr, Fe and Co too low in energy beside many of their compounds, so one that has been made can seem unstable, most of all where that element is among its competing phases.", "r²SCAN can give a metal moments that are too large, or that the real one lacks, and can choose the wrong order."], "values": {"filled_shells": {"Sc 3d": {"electrons_per_atom": 2.0, "centre_eV": -1.98, "lower_mark_eV": -6.1, "upper_mark_eV": -0.4}, "Cr 3d": {"electrons_per_atom": 5.0, "centre_eV": -1.99, "lower_mark_eV": -4.0, "upper_mark_eV": -0.4}, "Co 3d": {"electrons_per_atom": 8.0, "centre_eV": -1.72, "lower_mark_eV": -3.4, "upper_mark_eV": -0.6}, "Sb 5s": {"electrons_per_atom": 1.6, "centre_eV": -9.99, "lower_mark_eV": -10.8, "upper_mark_eV": -6.6}, "Sb 5p": {"electrons_per_atom": 3.8, "centre_eV": -3.48, "lower_mark_eV": -5.3, "upper_mark_eV": -0.9}}, "states_at_the_fermi_level_per_eV_per_atom": 0.48, "mean_states_per_eV_per_atom_in_ranges_from_the_fermi_level": {"−1.5 to 0 eV": 1.26, "−0.3 to 0 eV": 0.61, "0 to 0.3 eV": 0.4, "0 to 1.5 eV": 0.43}, "shares_at_the_fermi_level_percent": {"Co 3d": 40, "Cr 3d": 30, "Sb 5p": 13, "Sc 3d": 10, "Sb 5s": 1, "the rest": 5}, "states_at_the_fermi_level_per_eV_per_atom_of_its_element": {"Sc 3d": 0.3, "Cr 3d": 0.85, "Co 3d": 0.58, "Sb 5s": 0.02, "Sb 5p": 0.19}}, "structure": {"cell": {"a": 4.24, "b": 8.435, "c": 5.965}, "sites": [["Sc", "2a", 0, 0.1244, 0], ["Cr", "2a", 0, 0.6238, 0.0202], ["Co", "2a", 0, 0.3841, 0.2655], ["Co", "2a", 0, 0.8587, 0.2395], ["Sb", "2a", 0, 0.1265, 0.4955], ["Sb", "2a", 0, 0.6224, 0.5194]], "relaxed_in": "r²SCAN", "starting_structure": "a calculated one from the Open Quantum Materials Database"}, "ground_state": {"method": "r²SCAN", "program": "our DFT code", "energy_above_hull_meV_per_atom": 90, "magnetic_order": "ferrimagnetic"}, "notes_on_the_results": {"notes": ["Within 1.5 eV of the Fermi level the density of states, per eV and atom and averaged over about 0.1 eV, is highest (1.75) at −0.90 eV. It stays above half of that from −2.28 to −0.38 eV, which reaches beyond those 1.5 eV. Within 1.5 eV of the Fermi level it is lowest (0.32) at +0.55 eV."]}, "run_times": {"this_property": ["Our DFT code, r²SCAN single point with density of states (12 atoms, 270 k-points, 1,408-point k-mesh for the density of states, spin-polarised): 3.3 min on 16 vCPUs (AMD EPYC)."]}}